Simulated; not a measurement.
{"formula": "Ca3Co2Sn7", "space_group": "Cmmm", "property": "relaxed structure and formation energy", "method": {"name": "r²SCAN", "program": "dft", "known_error": "On magnetic metals in our tests, it missed measured formation enthalpies by 0.08 eV per atom and volumes by 2% on average. Its competing phases and elements may have used any of our builds. Put on one zero, their energies agreed within 0.13 meV per atom in nine of ten, but about one magnetic run in fifty ended in another state."}, "notes": ["A learned potential took the relaxation's first steps, and DFT finished it. No distortion of lower symmetry was looked for, except any that an order of spins or orbitals brings, so the crystal may be unstable against one.", "The values with spin–orbit coupling rest on a further run, with no atom moved and the spins started along c. All the others leave it out.", "The hull is built from a list of measured and predicted phases of these elements, in the same method. Most of those were relaxed by a learned potential and then loosely by DFT, which in a few left the potential's cell as it was.", "In our tests the cohesive energies of 22 transition metals missed by 0.4 eV per atom on average, and a compound carries its elements' errors in proportion.", "The states at the Fermi level are averaged over about 0.1 eV.", "A label such as Ca1 counts that element's sites, in the structure's order.", "The formation energy is relative to fcc Ca, ferromagnetic fcc Co (lower in r²SCAN than its usual form) and grey Sn.", "Our list of phases has no other structure of this formula, so none was compared.", "r²SCAN puts the magnetic metals Cr, Fe and Co too low in energy beside many of their compounds, so one that has been made can seem unstable, most of all where that element is among its competing phases. In our tests, the formation energies of CoSb, Co₂P, Zr₂Co, HfCo₂, FeGe, FeSi and Cr₃Si lay about 0.1 to 0.2 eV per atom above measured ones, but those of Pt's alloys with Cr or Fe (CrPt₃, FePt, FePt₃ and Fe₃Pt) lay about as far below. r²SCAN puts grey tin, the reference for Sn, about 0.1 eV per atom too far below white tin, the metal (against the real difference in Mehl et al., arXiv:2010.07168). So a metal's formation energy can be about 0.1 eV too high for each Sn atom, as our fit to measured intermetallics also finds, with a wide scatter. That changes its energy above the hull only where elemental Sn is a competing phase."], "caution": "Some of these results are doubtful; see the notes after them.", "structure": {"cell": {"a": 4.591, "b": 27.288, "c": 4.595}, "sites": [["Ca", "2a", 0, 0, 0], ["Ca", "4j", 0, 0.3157, 0.5], ["Co", "4i", 0, 0.1272, 0], ["Sn", "2c", 0.5, 0, 0.5], ["Sn", "4i", 0, 0.2172, 0], ["Sn", "4i", 0, 0.4094, 0], ["Sn", "4j", 0, 0.0889, 0.5]], "relaxed_in": "r²SCAN", "before_relaxation": {"source": "a calculated one, made by putting other elements into a structure from the Materials Project or the Crystallography Open Database and relaxing it with the learned potential PET-OMat", "space_group": "Cmmm", "cell": {"a": 4.671, "b": 27.026, "c": 4.641}, "sites": [["Ca", "2a", 0, 0, 0], ["Ca", "4j", 0, 0.3158, 0.5], ["Co", "4i", 0, 0.1249, 0], ["Sn", "2c", 0.5, 0, 0.5], ["Sn", "4i", 0, 0.2168, 0], ["Sn", "4i", 0, 0.4109, 0], ["Sn", "4j", 0, 0.0884, 0.5]]}}, "values": {"formation_energy_eV_per_atom": -0.332, "energy_above_hull_meV_per_atom": 80, "cohesive_energy_eV_per_atom": 3.54, "band_gap_eV": 0.0, "states_at_fermi_level_per_eV_per_atom": 0.6, "unenhanced_sommerfeld_coefficient_mJ_per_K2_per_mol_of_atoms": 1.4, "density_g_per_cm3": 6.17, "volume_Å3_per_atom": 23.99, "magnetic_order": "antiferromagnetic", "kind_of_order_is_decided_in_this_method": false, "net_moment_μB_per_formula_unit": 0.0, "formation_energy_with_spin_orbit_eV_per_atom": -0.332, "band_gap_with_spin_orbit_eV": 0.0, "states_at_fermi_level_with_spin_orbit_per_eV_per_atom": 0.6, "dimensions_of_bonding": 3, "is_polar": false, "nearest_neighbours_Å": {"Co–Sn": 2.46, "Ca–Sn": 3.25}, "neighbours": {"Ca1": "12 Sn (4 at 3.25, 4 at 3.34 and 4 at 3.37 Å) and 2 Co at 3.47 Å", "Ca2": "10 Sn at 3.37 to 3.54 Å and 4 Co at 3.60 Å", "Co": "5 Sn (1 at 2.46, 2 at 2.50 and 2 at 2.52 Å) and 5 Ca (1 at 3.47 and 4 at 3.60 Å)", "Sn1": "4 Ca at 3.25 Å and 8 Sn (4 at 3.34 and 4 at 3.38 Å) [cuboctahedron]", "Sn2": "1 Co at 2.46 Å, 2 Sn at 2.91 Å and 6 Ca (4 at 3.37 and 2 at 3.54 Å)", "Sn3 and Sn4": "2 Co at 2.50 to 2.52 Å (131 to 133° apart), 6 Sn at 3.25 to 3.38 Å and 4 Ca at 3.34 to 3.47 Å"}, "lowest_mixture_of_other_formulas": [{"formula": "CaSn2", "space_group": "R-3m", "share_of_atoms": 0.75, "formation_energy_eV_per_atom": -0.548, "structure_is_by_analogy": true}, {"formula": "Co", "share_of_atoms": 0.167}, {"formula": "Sn", "share_of_atoms": 0.083}], "energy_above_that_mixture_meV_per_atom": 80}, "notes_on_the_results": {"notes": ["The relaxed crystal is itself among the listed phases, one from Alexandria.", "The magnetic order is undecided, since the lowest states are too close to rank with confidence. DFT often gives a metal weak moments that the real one lacks, so this one's may not be real."]}, "run_times": {"relaxation_and_ground_state": ["The learned potential PET-OMat, first guess at the structure, which DFT may not use (12 atoms): 7 s on 4 vCPUs (AMD EPYC).", "r²SCAN single point, 3 runs (12 atoms): from 16 s (120 k-points, light settings) to 26 s (120 k-points, spin-polarised, light settings) on 4 vCPUs (AMD EPYC), summing to 60 s.", "r²SCAN single point, 16 runs (spin-polarised): from 16 s (12 atoms, 200 k-points, light settings) to 2.7 min (24 atoms, 240 k-points) on 16 vCPUs (AMD EPYC), summing to 9.1 min.", "r²SCAN relaxation, 6 runs (spin-polarised): from 23 s (12 atoms, 128 k-points, 5 steps) to 2.6 min (24 atoms, 240 k-points, 5 steps) on 16 vCPUs (AMD EPYC), summing to 7.8 min.", "r²SCAN single point (12 atoms, 120 k-points, spin-polarised, light settings): 4.1 min on 4 vCPUs (AMD EPYC).", "r²SCAN single point with band energies (24 atoms, 240 k-points, bands at 102 k-points, spin-polarised): 2.5 min on 16 vCPUs (AMD EPYC).", "r²SCAN single point with density of states (24 atoms, 80 k-points, 640-point k-mesh for the density of states, spin-polarised): 1.8 min on 16 vCPUs (AMD EPYC).", "r²SCAN+SOC single point with density of states (24 atoms, 80 k-points, 640-point k-mesh for the density of states): 5.7 min on 16 vCPUs (AMD EPYC).", "Together these used 7.6 vCPU-hours."]}}